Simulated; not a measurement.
{"formula": "Ti2SnO6", "space_group": "P-31m", "property": "point defect", "of": {"defect": "interstitial Sn"}, "method": {"name": "HSE06 supercell at one k-point, with the atoms held where r²SCAN left them after a search in PBEsol, and corrected for its size", "program": "VASP 6.6.1, with our DFT code for the band gap and the permittivities, and pydefect 0.10.1 for the correction", "known_error": "This sort of defect wasn't checked systematically, but donors' levels deeper than 0.1 eV were 0.3 eV from measured ones on average, and anion vacancies' 0.5 eV."}, "notes": ["Charges from +4 to 0 were calculated, in a supercell of 72 atoms whose images lie 10.0 Å apart. There, at one mean-value k-point, away from Γ, VASP relaxed 19 defect structures with PBEsol, and then, with r²SCAN, the best at each charge that the defect held. A relaxation stops, often at its first step in the second functional, once it is predicted to gain under 4 meV more in the first or 8 meV in the second, and that gain is counted. One that runs out of steps may have up to 50 meV left. The size correction (after Kumagai and Oba) uses a static permittivity of 18 to 58 by axis.", "Only its likeliest places were calculated, so a lower one may have been missed. Only the nearest neighbours are listed, so longer bonds may be left out.", "A shallow level's depth isn't the hybrid's own, since the model takes its mass and permittivity from the study in r²SCAN. In such a compound of Ti, HSE06's gap may be too wide as well as too narrow, and the levels' depths err with it.", "The remaining notes are on the crystal's structure and ground state.", "The gap in r²SCAN is typically 20 to 30% too narrow, by our tests."], "caution": "Some of these results are doubtful; see the notes after them.", "structure": {"cell": {"a": 5.012, "c": 4.449}, "sites": [["Ti", "2c", "1/3", "2/3", 0], ["Sn", "1b", 0, 0, 0.5], ["O", "6k", 0.3435, 0, 0.2356]], "relaxed_in": "r²SCAN", "starting_structure": "a calculated one from the Alexandria database"}, "values": {"host_band_gap_eV": 3.47, "stable_charges": [4, 3, 2, 1, 0], "further_charges_may_be_stable": true, "transition_levels": [{"charges": "+4/+3", "above_valence_band_eV": 3.35, "below_conduction_band_eV": 0.12, "kind": "shallow donor"}, {"charges": "+3/+2", "above_valence_band_eV": 3.4, "below_conduction_band_eV": 0.07, "kind": "shallow donor"}, {"charges": "+2/+1", "above_valence_band_eV": 3.44, "below_conduction_band_eV": 0.03, "kind": "shallow donor"}, {"charges": "+1/0", "above_valence_band_eV": 3.47, "below_conduction_band_eV": 0.0, "kind": "shallow donor"}]}, "ground_state": {"method": "r²SCAN", "program": "our DFT code", "energy_above_hull_meV_per_atom": 45, "magnetic_order": "none"}, "notes_on_the_results": {"notes": ["VASP then ran HSE06 on two of the defect's structures and on the perfect cell, with the atoms held. Those are the states that were stable in r²SCAN or might become so, and the hybrid hasn't tested any other charge. The valence-band top is the perfect cell's highest level, moved by r²SCAN's step from its k-point to the true top, and the gap of 3.5 eV is HSE06's by our DFT code. These values leave out spin–orbit coupling, which hardly changes the ground state's gap.", "As the Fermi level rises through the gap, the defect's charge goes from +4 to +3, then +2, then +1, then 0. (+4/+3) is shallow: no deeper state of its electron was found, and a hydrogen-like model with a calculated band mass of 0.87 free-electron masses binds it by roughly 0.12 eV. (+3/+2) is shallow: no deeper state of its electron was found, and a hydrogen-like model with a calculated band mass of 0.87 free-electron masses binds it by roughly 0.07 eV. (+2/+1) is shallow: no deeper state of its electron was found, and a hydrogen-like model with a calculated band mass of 0.87 free-electron masses binds it by roughly 0.031 eV. (+1/0) is shallow: no deeper state of its electron was found, and a hydrogen-like model with a calculated band mass of 0.87 free-electron masses binds it by under 0.01 eV. No negative state was found to be stable in the gap.", "Counting from the valence-band top, the study from r²SCAN's energies, in the same gap, has (+4/+3) shallow, about 0.12 eV from the conduction-band bottom by a hydrogen-like model; (+3/+2) shallow, about 0.07 eV from the conduction-band bottom by a hydrogen-like model; (+2/+1) shallow, about 0.031 eV from the conduction-band bottom by a hydrogen-like model; (+1/0) shallow, under 0.01 eV from the conduction-band bottom by a hydrogen-like model.", "At a charge of +4, it has 6 O at 2.01 Å.", "In HSE06 some of the charge is in a band at a charge of +3, so that state is left out.", "No run was made at a negative charge, since the search stops where PBEsol shows no level of the defect's own for more electrons, so such a state isn't ruled out.", "These further numbers aren't settled. A state at a charge of +3 isn't counted, since some of the charge is in a band. If it is counted, then by HSE06's own states, at +4 and +3, (+4/+3) lies 0.27 eV inside the conduction band. The energy of so spread an electron depends on the cell. At its one k-point, the perfect crystal's lowest empty level lies 0.37 eV above the conduction-band bottom, and the electron gains up to 0.17 eV by exchange with itself."]}, "run_times": {"this_property": ["Our DFT code, r²SCAN single point (9 atoms, 5×5×5 k-mesh): 5 s on 4 vCPUs (Intel Xeon 6975P-C).", "Our DFT code, HSE06 single point with band energies (9 atoms, 5×5×5 k-mesh, bands at 5 k-points): 22 s on 16 vCPUs (AMD EPYC).", "Our DFT code, r²SCAN single point with band energies (9 atoms, 252 k-points, bands at 4 k-points): 5 s on 4 vCPUs (Intel Xeon 6975P-C).", "Our DFT code, r²SCAN DFPT Γ-point phonons, permittivity and Born charges with their ground state (9 atoms, 150 k-points, further k-points of its own for the field's response): 42 s on 4 vCPUs (Intel Xeon 6975P-C).", "pydefect, finite-size charge corrections, 21 runs: 2 to 4 s each on 4 vCPUs, summing to 51 s.", "Its runs, timed or not, include those on the perfect crystal, and the semilocal search for the defect's structures."]}}